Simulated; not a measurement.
{"formula": "NH4CH2O2N", "space_group": "Ibam", "property": "electric field gradients and quadrupole couplings", "method": {"name": "r²SCAN+rVV10", "program": "dft", "known_error": "In our tests on 74 crystals, 83 quadrupole couplings of various elements lay typically 10% from the measured ones, and within 25% four times in five, though small ones can be far off."}, "notes": ["The gradients are for atoms at rest. Vzz is the tensor's principal value of largest size. A coupling is the size of eQVzz/h, for the isotope's tabulated quadrupole moment Q (Stone, IAEA, INDC(NDS)-0833, 2021). A site's number counts its element's sites in the structure's order.", "Our tests had no ²H, and no ¹⁴N in a molecule. Where water or a CH₃, NH₃ or NH₄ group turns, a measured coupling is an average, and can be far smaller.", "The remaining notes are on the crystal's structure and ground state.", "In a crystal of molecules, the gap in r²SCAN+rVV10 was typically 35 to 45% narrower than by G₀W₀ in our tests."], "caution": "Some of these results are doubtful; see the notes after them.", "structure": {"cell": {"a": 9.282, "b": 9.738, "c": 7.429}, "sites": [["C", "8j", 0.0289, 0.2225, 0], ["H", "8j", 0.1034, 0.9473, 0], ["H", "8j", 0.1914, 0.7863, 0], ["H", "16k", 0.1222, 0.4439, 0.1611], ["H", "16k", 0.2499, 0.0661, 0.177], ["O", "8j", 0.0272, 0.3531, 0], ["O", "8j", 0.1447, 0.151, 0], ["N", "8f", 0.314, 0, 0.25], ["N", "8j", 0.0995, 0.8433, 0]], "relaxed_in": "r²SCAN+rVV10", "starting_structure": "a calculated one from the Materials Project"}, "values": {"sites": {"C": {"Vzz_1e21_V_per_m2": 3.07, "asymmetry": 0.09}, "H1": {"Vzz_1e21_V_per_m2": 3.33, "asymmetry": 0.2, "isotope": "2H", "quadrupole_coupling_size_MHz": 0.23, "highest_NQR_line_MHz": 0.184}, "H2": {"Vzz_1e21_V_per_m2": 3.22, "asymmetry": 0.19, "isotope": "2H", "quadrupole_coupling_size_MHz": 0.223, "highest_NQR_line_MHz": 0.177}, "H3": {"Vzz_1e21_V_per_m2": 2.41, "asymmetry": 0.01, "isotope": "2H", "quadrupole_coupling_size_MHz": 0.167, "highest_NQR_line_MHz": 0.125}, "H4": {"Vzz_1e21_V_per_m2": 2.78, "asymmetry": 0.01, "isotope": "2H", "quadrupole_coupling_size_MHz": 0.192, "highest_NQR_line_MHz": 0.144}, "O1": {"Vzz_1e21_V_per_m2": -12.2, "asymmetry": 0.93, "isotope": "17O", "quadrupole_coupling_size_MHz": 7.56, "highest_NQR_line_MHz": 2.02}, "O2": {"Vzz_1e21_V_per_m2": 12.1, "asymmetry": 0.89, "isotope": "17O", "quadrupole_coupling_size_MHz": 7.51, "highest_NQR_line_MHz": 2.02}, "N1": {"Vzz_1e21_V_per_m2": 0.55, "asymmetry": 0.76, "Vzz_axis": "at 36° to the line to its nearest atom, an H", "isotope": "14N", "quadrupole_coupling_size_MHz": 0.274, "highest_NQR_line_MHz": 0.257}, "N2": {"Vzz_1e21_V_per_m2": -7.95, "asymmetry": 0.23, "Vzz_axis": "along c", "isotope": "14N", "quadrupole_coupling_size_MHz": 3.93, "highest_NQR_line_MHz": 3.17}}}, "ground_state": {"method": "r²SCAN+rVV10", "program": "dft", "energy_above_hull_meV_per_atom": 0, "magnetic_order": "none"}, "notes_on_the_results": {"notes": ["By Löwdin's projections, N1's p orbital along the axis of Vzz holds 1.40 electrons, and the two across it 1.43 each on average; N2's p orbital along the axis of Vzz holds 1.71 electrons, and the two across it 1.29 each on average. These counts move charge from anions to cations, so they compare only between sites with like neighbours, and to about 0.03 electron. In our tests such counts followed large changes of a gradient, but not always those of about 10%.", "Where the asymmetry is near 1, Vzz's sign and axis say little."]}, "run_times": {"this_property": ["r²SCAN+rVV10 single point with electric field gradients (44 atoms, 5×5×5 k-mesh): 7 s on 16 vCPUs (AMD EPYC).", "r²SCAN+rVV10 single point (44 atoms, 5×5×5 k-mesh): 13 s on 16 vCPUs (AMD EPYC).", "Together these used 5.3 vCPU-minutes."]}}